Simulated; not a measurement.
{"formula": "Rh17S15", "space_group": "Pm-3m", "property": "electric field gradients and quadrupole couplings", "method": {"name": "r²SCAN", "program": "dft", "known_error": "In our tests on 74 crystals, 83 quadrupole couplings of various elements lay typically 10% from the measured ones, and within 25% four times in five, though small ones can be far off."}, "notes": ["The gradients are for atoms at rest. Vzz is the tensor's principal value of largest size. A coupling is the size of eQVzz/h, for the isotope's tabulated quadrupole moment Q (Stone, IAEA, INDC(NDS)-0833, 2021). A site's number counts its element's sites in the structure's order."], "caution": "Some of these results are doubtful; see the notes after them.", "structure": {"cell": {"a": 9.944}, "sites": [["Rh", "1a", 0, 0, 0], ["Rh", "3c", 0, 0.5, 0.5], ["Rh", "6f", 0.2602, 0.5, 0.5], ["Rh", "24m", 0.1432, 0.1432, 0.3573], ["S", "6e", 0.237, 0, 0], ["S", "12i", 0, 0.3302, 0.3302], ["S", "12j", 0.5, 0.2704, 0.2704]], "relaxed_in": "r²SCAN", "starting_structure": "a calculated one from the Materials Project"}, "values": {"sites": {"Rh1": {"Vzz_1e21_V_per_m2": 0.0}, "Rh2": {"Vzz_1e21_V_per_m2": 1.0, "asymmetry": 0.0}, "Rh3": {"Vzz_1e21_V_per_m2": 8.53, "asymmetry": 0.0}, "Rh4": {"Vzz_1e21_V_per_m2": -2.36, "asymmetry": 0.36}, "S1": {"Vzz_1e21_V_per_m2": 1.88, "asymmetry": 0.0, "Vzz_axis": "along ⟨100⟩ (towards a neighbouring Rh)", "isotope": "33S", "quadrupole_coupling_size_MHz": 3.15, "highest_NQR_line_MHz": 1.58}, "S2": {"Vzz_1e21_V_per_m2": 1.97, "asymmetry": 0.68, "Vzz_axis": "along ⟨100⟩", "isotope": "33S", "quadrupole_coupling_size_MHz": 3.31, "highest_NQR_line_MHz": 1.78}, "S3": {"Vzz_1e21_V_per_m2": -4.17, "asymmetry": 0.39, "Vzz_axis": "along ⟨110⟩", "isotope": "33S", "quadrupole_coupling_size_MHz": 7.0, "highest_NQR_line_MHz": 3.59}}}, "ground_state": {"method": "r²SCAN", "program": "dft", "energy_above_hull_meV_per_atom": 0, "magnetic_order": "none"}, "notes_on_the_results": {"notes": ["By Löwdin's projections, S1's p orbital along the axis of Vzz holds 1.45 electrons, and the two across it 1.48 each on average; S2's p orbital along the axis of Vzz holds 1.40 electrons, and the two across it 1.46 each on average; S3's p orbital along the axis of Vzz holds 1.50 electrons, and the two across it 1.42 each on average. These counts move charge from anions to cations, so they compare only between sites with like neighbours, and to about 0.03 electron. In our tests an imbalance of under 0.2 electron followed the gradient poorly.", "At Rh2, Rh3 and Rh4, a coarser mesh of k-points may change the gradient by up to a quarter, or by 0.04 × 10²¹ V/m² where it is small."]}, "run_times": {"this_property": ["r²SCAN single point with electric field gradients, 2 runs (64 atoms): 37 s (54 k-points) and 38 s (108 k-points) on 16 vCPUs (AMD EPYC).", "r²SCAN single point (64 atoms, 5×5×5 k-mesh): 81 s on 16 vCPUs (AMD EPYC).", "Together these used 42 vCPU-minutes."]}}